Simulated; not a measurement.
{"formula": "Sr3Ca5Mn8O23", "space_group": "Pm", "property": "band gap", "method": {"name": "HSE06, without phonons or spin–orbit coupling", "program": "dft", "known_error": "In our tests HSE06 left no gap in two magnets that are measured to have one of about 1 eV or more."}, "notes": ["The calculation keeps the crystal's symmetry, so it could miss a gap that needs orbitals or charges to order, or atoms to pair.", "The remaining notes are on the crystal's structure and ground state.", "r²SCAN+U can choose the wrong magnetic order, or give one to a crystal that really has none."], "caution": "The crystal's structure or ground state is in some doubt; see the notes after the results.", "values": {"band_gap_eV": 0.0, "sizes_of_the_largest_moments_within_atomic_spheres_μB": {"Mn": 2.94}}, "structure": {"cell": {"a": 7.504, "b": 7.69, "c": 7.488, "beta": 89.88}, "sites": [["Sr", "1a", 0, 0, 0], ["Sr", "1a", -0.0042, 0, 0.5164], ["Sr", "1b", 0.0081, 0.5, 0.0147], ["Ca", "1a", 0.479, 0, 0.99], ["Ca", "1a", 0.479, 0, 0.5006], ["Ca", "1b", 0.0204, 0.5, 0.5254], ["Ca", "1b", 0.4943, 0.5, 0.5388], ["Ca", "1b", 0.5006, 0.5, 0.0127], ["Mn", "2c", 0.2541, 0.249, 0.2619], ["Mn", "2c", 0.252, 0.2515, 0.7613], ["Mn", "2c", 0.7408, 0.2655, 0.267], ["Mn", "2c", 0.7461, 0.2491, 0.7603], ["O", "1a", 0.2215, 0, 0.2781], ["O", "1a", 0.2689, 0, 0.7465], ["O", "1a", 0.7289, 0, 0.7918], ["O", "1b", 0.2389, 0.5, 0.769], ["O", "1b", 0.286, 0.5, 0.2449], ["O", "1b", 0.6931, 0.5, 0.289], ["O", "1b", 0.7621, 0.5, 0.7238], ["O", "2c", 0.2279, 0.2357, 0.0119], ["O", "2c", 0.2856, 0.267, 0.5111], ["O", "2c", 0.5003, 0.2735, 0.7949], ["O", "2c", 0.5037, 0.1977, 0.2315], ["O", "2c", 0.7146, 0.2062, 0.5089], ["O", "2c", 0.775, 0.264, 0.0167], ["O", "2c", 0.9949, 0.2737, 0.2957], ["O", "2c", 0.9998, 0.2416, 0.7354]], "relaxed_in": "r²SCAN+U (U = 1.7 eV on Mn)", "starting_structure": "a calculated one from the Materials Project"}, "ground_state": {"method": "r²SCAN+U", "program": "dft", "energy_above_hull_meV_per_atom": 50, "band_gap_eV": 0.0, "magnetic_order": "ferrimagnetic", "kind_of_order_is_decided_in_this_method": false}, "notes_on_the_results": {"notes": ["Neither spin has a gap at the Fermi level in HSE06.", "The remaining notes are on the crystal's structure and ground state.", "The magnetic order is undecided, since the lowest states are too close to rank with confidence.", "The crystal comes out as a metal with its U, which suits insulators: a U favours moments, and an order of charges or orbitals that would open a gap can be missed."]}, "run_times": {"this_property": ["HSE06 single point with band energies, 2 runs (39 atoms, 36 k-points, bands at 12 k-points, spin-polarised): 2.9 to 3.4 min each on 32 vCPUs (AMD EPYC).", "PBEsol+U single point, 6 runs (39 atoms, 8 k-points, spin-polarised): 22 to 29 s each on 4 vCPUs (AMD EPYC), summing to 2.6 min.", "PBEsol+U search for the lowest filling of the orbitals (39 atoms, 8 k-points, spin-polarised, light settings): 30 s on 4 vCPUs (AMD EPYC).", "Together these used 3.5 vCPU-hours."]}}